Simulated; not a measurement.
{"formula": "Zn3P2", "space_group": "P4_2/nmc", "property": "the gap in a hybrid whose share of exact exchange follows the crystal's screening", "method": {"name": "a dielectric-dependent hybrid, starting from the crystal as relaxed in r²SCAN", "program": "dft", "run_in": "DD-r²SCANH with spin–orbit coupling", "in_general": "DD-r²SCANH is r²SCAN with a share 1/ε∞ of exact exchange at every range. Elements beyond Ni bring spin–orbit coupling, except beside some lanthanides. Zero-point motion, narrowing wide gaps by up to 1 eV, is omitted. Allowing for both, over 39 solids (Riemelmoser et al., 2026, Nat. Commun. 17, 8323) its mean error was 0.1 eV for gaps under 4.5 eV and 0.4 above. HSE06 rivals it only below 2 eV. The DFT code gives the permittivity and the levels, and our own scripts find the band edges among them.", "caveats": ["This hybrid has no fitted number, but its authors chose r²SCAN as its base by agreement with measured band gaps, and this crystal may have been among those compared."]}, "notes": ["The DFT code calculated the crystal as relaxed in r²SCAN, with no atom moved, in the dielectric-dependent hybrid DD-r²SCANH, which here is r²SCAN with 8.6% exact exchange at every range."], "structure": {"origin_choice": 2, "cell": {"a": 8.03, "c": 11.336}, "sites": [["Zn", "8g", 0.25, 0.0335, 0.1354], ["Zn", "8g", 0.25, 0.5029, 0.3972], ["Zn", "8g", 0.25, 0.5336, 0.8568], ["P", "4c", 0.75, 0.25, 0.0029], ["P", "4d", 0.25, 0.25, 0.4957], ["P", "8f", 0.0038, 0.9962, 0.25]], "relaxed_in": "r²SCAN", "starting_structure": "a measured one from the Crystallography Open Database"}, "values": {"band_gap_by_DD-r²SCANH_in_eV": 1.13, "excess_of_the_least_direct_gap_over_the_band_gap_by_DD-r²SCANH_in_eV": 0, "electronic_permittivity_by_r²SCAN": 11.66}, "notes_on_the_results": {"notes": ["That share is the inverse of the electronic permittivity, which by perturbation theory in r²SCAN is 11.7, the mean of the principal values 11.6, 11.6 and 11.7.", "Band gap in DD-r²SCANH, with spin–orbit coupling: 1.13 eV, direct, at Γ. Without the coupling the band gap is 1.14 eV. The change that the coupling makes was found on a coarser k-mesh."]}, "run_times": {"this_calculation": ["r²SCAN DFPT permittivity and Born charges with their ground state (40 atoms, 64 k-points, 240-point k-mesh for the field's response in a reduced basis): 39 min on 32 vCPUs (Intel Xeon).", "r²SCAN-based global hybrid single point (40 atoms, 3×3×3 k-mesh): 3.2 min on 32 vCPUs (Intel Xeon).", "r²SCAN-based global hybrid single point (40 atoms, 4 k-points): 72 s on 16 vCPUs (AMD EPYC).", "r²SCAN-based global hybrid single point with band energies (40 atoms, 3×3×3 k-mesh, bands at 3 k-points): 2.6 min on 32 vCPUs (AMD EPYC).", "r²SCAN-based global hybrid single point with band energies (40 atoms, 4 k-points, bands at 3 k-points): 2.4 min on 16 vCPUs (AMD EPYC).", "r²SCAN+SOC single point with band energies (40 atoms, 3×3×3 k-mesh, with a search for the band edges over many further k-points): 45 min on 16 vCPUs (AMD EPYC).", "r²SCAN-based global hybrid+SOC single point (40 atoms, 4 k-points): 19 min on 32 vCPUs (Intel Xeon).", "Together these used 47 vCPU-hours."]}}